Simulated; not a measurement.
{"formula": "Hf2GaN", "space_group": "P6_3/mmc", "property": "electron–phonon coupling and superconductivity", "method": {"name": "Harmonic phonons and their coupling to the electrons by linear response in r²SCAN, without spin–orbit coupling, and then the isotropic Eliashberg equations, with an assumed μ* of 0.13, the conventional value (arXiv:cond-mat/9604124), which we take at the phonons' root mean square energy", "program": "dft", "known_error": "In our tests on 39 superconductors it gave 0.3 to 5.5 times the measured transition temperature, and typically 1.3 times, on 20 its λ was typically 1.5 times the value inferred from experiment, and a few metals that hardly superconduct, or don't, got transitions of up to 12 K."}, "notes": ["The mesh of phonons stands for a supercell 13 Å wide. The electrons' smearing of 0.4 eV, with which the phonons were calculated, can hide a weak charge-density wave. For the sums over the Fermi surface, the phonons and their coupling were interpolated onto a much denser mesh.", "A transition temperature of zero means that none was found down to 0.1 K.", "Our own script gets the gap at 0 K, which is Δ and not 2Δ, from the isotropic transition by Mitrović's fit, the coherence length from that gap, and the penetration depth from λ and the plasma energy, as means over directions for a crystal without defects."], "caution": "Some of these results are doubtful; see the notes after them.", "structure": {"cell": {"a": 3.205, "c": 13.829}, "sites": [["Hf", "4f", "1/3", "2/3", 0.5914], ["Ga", "2c", "1/3", "2/3", 0.25], ["N", "2a", 0, 0, 0]], "relaxed_in": "r²SCAN", "starting_structure": "a calculated one, made by putting other elements into a structure from the Materials Project or the Crystallography Open Database and relaxing it with the learned potential PET-OMat"}, "values": {"electron_phonon_coupling_lambda": 0.39, "lambda_by_the_element_that_moves": {"Hf": 0.21, "Ga": 0.14, "N": 0.05}, "three_lowest_branches_share_of_lambda_percent": 28, "most_strongly_coupled_share_of_the_zone_that_gives_half_of_lambda_percent": 39, "superconducting_temperature_K": 0.29, "superconducting_temperature_at_other_mu_star_K": {"0.10": 0.67, "0.16": 0}, "superconducting_temperature_anisotropic_K": 0.42, "superconducting_temperature_by_mcmillans_formula_K": 0.32, "superconducting_temperature_by_allen_and_dynes_formula_K": 0.33, "superconducting_gap_meV": 0.043, "london_penetration_depth_nm": 52, "coherence_length_nm": 2200, "sommerfeld_coefficient_with_phonon_enhancement_mJ_per_K2_per_mol_of_formula_units": 3.9, "states_of_both_spins_at_fermi_level_per_eV_per_atom": 0.3, "plasma_energy_eV": 4.4, "root_mean_square_fermi_speed_1e6_m_per_s": 0.63, "coupling_weighted_logarithmic_mean_phonon_energy_meV": 17, "coupling_weighted_root_mean_square_phonon_energy_meV": 27, "lambda_times_mean_square_phonon_energy_meV2": 280, "phonon_energy_below_which_half_of_lambda_lies_meV": 16, "highest_phonon_energy_meV": 68}, "ground_state": {"method": "r²SCAN", "program": "dft", "energy_above_hull_meV_per_atom": 46, "magnetic_order": "none"}, "notes_on_the_results": {"notes": ["The anisotropic transition temperature is from equations that let the gap vary over the Fermi surface, and follow the density of states away from the Fermi level. At a quarter of that temperature, the middle 90% of the states at the Fermi level have gaps of 0.030 to 0.084 meV, a spread of 97% of their mean. With a transition under 1 K, that spread is unsure, and isn't among the values.", "With an eighth of the points on the mesh for the Fermi surface, λ comes out 4% lower, and the transition within 0.1 K. The full mesh's density of states is within 3% of the converged one. The phonons' own mesh wasn't refined. At q = (0, 0, 0.5) and q = (0.5, 0, 0.5) in the reciprocal axes of the cell that is given, where a distortion would double the primitive cell, the phonons are merely interpolated, so an instability there could be missed."]}, "run_times": {"this_property": ["r²SCAN single point (8 atoms, 98 k-points): 7 s on 4 vCPUs (Intel Xeon Platinum 8259CL).", "r²SCAN single point (8 atoms, 900 k-points): 5 s on 16 vCPUs (AMD EPYC).", "r²SCAN relaxation (8 atoms, 432 k-points, 4 steps): 8 s on 4 vCPUs (Intel Xeon 6975P-C).", "r²SCAN DFPT electron–phonon coupling with its ground state, Boltzmann resistivity and Eliashberg equations (8 atoms, 432 k-points, 16-point q-mesh, 8,192-point fine k- and q-mesh): 33 min on 60 vCPUs (Intel Xeon).", "Together these used 33 vCPU-hours."]}}